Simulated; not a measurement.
{"formula": "Ho4Si2O7S3", "space_group": "I4_1/amd", "property": "band gap", "method": {"name": "HSE06, without phonons or spin–orbit coupling", "program": "our DFT code", "known_error": "In our tests on six semiconductors with 4f electrons in the core, HSE06's gap was narrower than the measured one, mostly an edge of absorption, by 0.35 eV on average and by up to 0.6."}, "notes": ["Real 4f levels can lie within the gap, and absorb light below it.", "The remaining notes are on the crystal's structure and ground state.", "Ho is calculated as trivalent, with its 4f electrons held in the core, so their moment and levels are left out. Its PAW file is pslibrary's, regenerated with an added f projector that was set by agreement with VASP."], "structure": {"origin_choice": 2, "cell": {"a": 11.603, "c": 13.541}, "sites": [["Ho", "16g", 0.1723, 0.4223, 0.875], ["Ho", "16h", 0, 0.0135, 0.3406], ["Si", "16h", 0, 0.1246, 0.0959], ["O", "8e", 0, 0.25, 0.1488], ["O", "16h", 0, 0.0166, 0.1737], ["O", "32i", 0.1234, 0.1087, 0.0413], ["S", "4a", 0, 0.75, 0.125], ["S", "4b", 0, 0.25, 0.375], ["S", "16f", 0.3539, 0, 0]], "relaxed_in": "r²SCAN", "starting_structure": "a measured one from the Crystallography Open Database"}, "values": {"band_gap_eV": 3.62, "gap_type": "direct", "valence_top_at": "Γ", "conduction_bottom_at": "Γ", "least_direct_gap_eV": 3.62}, "ground_state": {"method": "r²SCAN", "program": "our DFT code", "energy_above_hull_meV_per_atom": 0, "band_gap_eV": 3.07, "magnetic_order_without_4f_moments": "none"}, "run_times": {"this_property": ["Our DFT code, HSE06 single point with band energies (64 atoms, 2×2×2 k-mesh, bands at 2 k-points): 5.1 min on 32 vCPUs (AMD EPYC)."]}}